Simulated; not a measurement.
{"material": "amorphous B₀.₉Al₀.₁O₁.₅ on monolayer WS₂", "family": "amorphous insulators on monolayer channels", "design": {"channel": "WS2", "host": "B", "guest": "Al", "share": 0.1, "nitrogen": 0}, "what": "one periodic stack of amorphous B₀.₉Al₀.₁O₁.₅ and monolayer WS₂, with two interfaces", "formula": "Al6W12B52H8O91S24", "method": "A stack is periodic, with one perfect trigonal prismatic sheet of 12 formula units between the two faces of a film of the insulator. The film was melted and quenched alone by the learned potential PET-MAD, with every mass set to 25 u, and four hydrogens on each face, which extra anions balance (two H₂O in an oxide). Restraints kept it within 21 Å, the anions apart, and each hydrogen on an anion near its face. That potential, with D3's dispersion, laid the sheet on the film and set the stack's height. Then r²SCAN+rVV10 relaxed its atoms for up to about eight steps at Γ, and r²SCAN at one other k-point lined up the sheet and the film's middle by the potentials at their atoms. The insulator's edges are medians over 6 cells of the glass alone, which PET-MAD quenched and r²SCAN relaxed. They are from PBE0 with 1/ε∞ of exact exchange, in one snapshot of PET-MAD's zero-point and 300 K vibrations. The sheet is cut from the 2H crystal, as r²SCAN+rVV10 relaxes that. Its edges are the free sheet's in HSE06, each moved as spin–orbit coupling moves r²SCAN's. The code is our DFT code, but for the crystal, the spin–orbit shifts and the glass's ε∞, which are VASP's.", "check_against_measurements": {"summary": "This method failed its check, against 20 barriers for holes by photoemission on MoS₂ and WS₂ of one or more layers. A change of insulator was 1.31 eV off (root mean square), where 0.5 was allowed and predicting no change gives 1.28. The values were 1.0 eV off, and the worst, one each of TiO₂ and ZnO, 2.5 eV. Three changes of channel on silica were 0.95 eV off, against 0.57. Six conduction edges by internal photoemission were from 0.4 eV too low to 1.4 eV too high. These figures are from before hydrogen was tethered to the anions in the melt. The channel's gap, which the barrier for electrons subtracts, is unchecked, as are the density, the permittivity and the bonds.", "properties": {}}, "caveats": ["The barriers rest on the dipoles of the film's faces, which the potential and the assumed amount of hydrogen set, and the standard errors leave that out. The potential feels no long-range field, and nothing keeps a film unpolarised. So a stack's barriers are for the film's middle, between faces whose own can differ by 2 eV. An insulator that is grown on a sheet may meet it quite differently, and its screening of the sheet's gap isn't included.", "A stack has a gap if r²SCAN gives it over 0.3 eV at its one k-point. The others are averaged in, and the mean is unsound if they are the majority.", "By our own rule, a cell is partly crystallised if its cations' strongest Bragg peak is over half a perfect crystal's. Glassy ones have 0.15 to 0.4 of it, and some lie between.", "The hybrid's gaps of these glasses can miss those of real films by about 2 eV either way. Silica's is 9.9 eV against a measured 8.9 (Afanas'ev and Stesmans, 2000).", "The quick quench leaves defects in some films, such as molecules of water, or silicon with under four anions."], "this_stack": {"electron_barrier_ev": 3.236, "hole_barrier_ev": 4.706, "r2scan_gap_at_one_k_point_ev": 2.479}, "mean_of_all_stacks": {"electron_barrier_ev": 3.045, "hole_barrier_ev": 4.897, "percent_with_a_gap": 100.0}, "partly_crystallised": false, "strongest_bragg_peak_of_the_cations": 0.156, "closest_pair_across_without_hydrogen": {"atoms": "S–O", "angstrom": 3.05}, "hydrogens_on_no_anion": 0, "oxygens_with_two_or_more_hydrogens": 0, "quench_ps": 14.7, "structure_from_learned_potential": {"lattice_angstrom": [[10.97, 0.0, 0.0], [-5.485, 9.5, 0.0], [0.0, 0.0, 28.402]], "sites_fractional": [["W", 0.156, 0.6602, 0.0548], ["S", 0.8229, 0.3277, 0.0001], ["S", 0.8241, 0.3263, 0.1101], ["W", 0.3232, 0.9938, 0.0544], ["S", 0.9873, 0.6576, 0.0006], ["S", 0.9903, 0.6611, 0.1101], ["W", 0.1565, 0.1593, 0.054], ["S", 0.8225, 0.8251, 0.9996], ["S", 0.8241, 0.8278, 0.1097], ["W", 0.3231, 0.4937, 0.0548], ["S", 0.9897, 0.16, 0.9991], ["S", 0.989, 0.1585, 0.1083], ["W", 0.4898, 0.827, 0.0549], ["S", 0.1564, 0.4939, 0.9997], ["S", 0.156, 0.4935, 0.1094], ["W", 0.4893, 0.3261, 0.0553], ["S", 0.1559, 0.9925, 0.9991], ["S", 0.1567, 0.9938, 0.1091], ["W", 0.6562, 0.6603, 0.0552], ["S", 0.3242, 0.3277, 0.9997], ["S", 0.321, 0.326, 0.1097], ["W", 0.8222, 0.9922, 0.0541], ["S", 0.4902, 0.6606, 0.0002], ["S", 0.4891, 0.6602, 0.1101], ["W", 0.6561, 0.1599, 0.055], ["S", 0.3225, 0.8262, 0.9997], ["S", 0.3225, 0.8271, 0.1096], ["W", 0.8223, 0.4927, 0.0557], ["S", 0.4904, 0.1613, 0.9998], ["S", 0.489, 0.1593, 0.1101], ["W", 0.9898, 0.8266, 0.0545], ["S", 0.6561, 0.4929, 0.001], ["S", 0.6558, 0.4939, 0.1106], ["W", 0.9896, 0.3265, 0.0544], ["S", 0.6557, 0.9934, 0.9996], ["S", 0.6571, 0.9936, 0.1098], ["B", 0.634, 0.8401, 0.4036], ["O", 0.4412, 0.6535, 0.8369], ["B", 0.4178, 0.9559, 0.3149], ["O", 0.6842, 0.2965, 0.7299], ["B", 0.2295, 0.3369, 0.7181], ["B", 0.738, 0.9749, 0.647], ["Al", 0.4565, 0.764, 0.7908], ["O", 0.9827, 0.7445, 0.3301], ["O", 0.6804, 0.7511, 0.8627], ["B", 0.0552, 0.8666, 0.8794], ["O", 0.6053, 0.5944, 0.2619], ["B", 0.9868, 0.6978, 0.4258], ["O", 0.9732, 0.3142, 0.5063], ["O", 0.5506, 0.7081, 0.3841], ["B", 0.5454, 0.1867, 0.7278], ["B", 0.5384, 0.6516, 0.8646], ["B", 0.7907, 0.7357, 0.8785], ["O", 0.2498, 0.8333, 0.694], ["B", 0.3945, 0.7263, 0.3004], ["O", 0.8642, 0.6314, 0.3998], ["O", 0.7118, 0.3965, 0.6536], ["O", 0.3147, 0.4365, 0.232], ["B", 0.6428, 0.3031, 0.2668], ["O", 0.3103, 0.1912, 0.8207], ["O", 0.5807, 0.9123, 0.4237], ["O", 0.8786, 0.0479, 0.6445], ["B", 0.9777, 0.793, 0.2865], ["O", 0.1252, 0.9546, 0.709], ["O", 0.5577, 0.7347, 0.746], ["O", 0.3903, 0.9964, 0.274], ["O", 0.0863, 0.6602, 0.4209], ["O", 0.0048, 0.9959, 0.4279], ["B", 0.6064, 0.2111, 0.4791], ["O", 0.0855, 0.2977, 0.2004], ["O", 0.6971, 0.6798, 0.6153], ["O", 0.19, 0.8586, 0.773], ["O", 0.7845, 0.7337, 0.5382], ["B", 0.2285, 0.7423, 0.4304], ["B", 0.3425, 0.2961, 0.7884], ["O", 0.3064, 0.4788, 0.7076], ["B", 0.7274, 0.6447, 0.285], ["O", 0.4467, 0.6952, 0.6683], ["B", 0.212, 0.2496, 0.5848], ["O", 0.7049, 0.5846, 0.7914], ["O", 0.9188, 0.0784, 0.7892], ["B", 0.1808, 0.446, 0.5926], ["O", 0.0048, 0.3038, 0.8274], ["O", 0.3107, 0.7342, 0.7583], ["Al", 0.4796, 0.989, 0.4148], ["B", 0.6427, 0.1645, 0.3408], ["O", 0.6943, 0.1787, 0.816], ["O", 0.527, 0.2319, 0.5126], ["O", 0.7454, 0.2558, 0.489], ["O", 0.9242, 0.8429, 0.8673], ["O", 0.5656, 0.1184, 0.5787], ["O", 0.0745, 0.7747, 0.9062], ["O", 0.1139, 0.4116, 0.2727], ["B", 0.1896, 0.9076, 0.6775], ["O", 0.6745, 0.8874, 0.6848], ["O", 0.5008, 0.5444, 0.8977], ["B", 0.175, 0.3843, 0.2349], ["B", 0.7331, 0.3182, 0.8146], ["O", 0.5003, 0.0536, 0.3503], ["B", 0.4201, 0.609, 0.3726], ["O", 0.579, 0.5141, 0.5536], ["O", 0.965, 0.32, 0.3385], ["O", 0.2474, 0.5277, 0.6296], ["O", 0.4546, 0.1865, 0.6949], ["O", 0.3848, 0.6048, 0.3236], ["B", 0.9017, 0.0081, 0.4057], ["B", 0.9868, 0.313, 0.2916], ["O", 0.6346, 0.3566, 0.8231], ["B", 0.1358, 0.9339, 0.7551], ["O", 0.8851, 0.2033, 0.2661], ["O", 0.7752, 0.8882, 0.399], ["O", 0.2348, 0.293, 0.7635], ["O", 0.7336, 0.5988, 0.3296], ["O", 0.1891, 0.937, 0.6312], ["O", 0.8516, 0.7484, 0.2638], ["O", 0.4301, 0.7311, 0.2555], ["B", 0.1152, 0.976, 0.6022], ["O", 0.8577, 0.8531, 0.7562], ["B", 0.9643, 0.3717, 0.7947], ["B", 0.2541, 0.8073, 0.7418], ["O", 0.0425, 0.0138, 0.2104], ["O", 0.0207, 0.3865, 0.7509], ["B", 0.6861, 0.6405, 0.5689], ["B", 0.1777, 0.0809, 0.8315], ["O", 0.9698, 0.9448, 0.5086], ["B", 0.8803, 0.2024, 0.3641], ["O", 0.2777, 0.0916, 0.2276], ["B", 0.0006, 0.1824, 0.8194], ["B", 0.7655, 0.3973, 0.6959], ["B", 0.9135, 0.8511, 0.5451], ["O", 0.9639, 0.3344, 0.6702], ["O", 0.1024, 0.8895, 0.2669], ["O", 0.3768, 0.8202, 0.3266], ["O", 0.8736, 0.4149, 0.8083], ["O", 0.5035, 0.4546, 0.636], ["O", 0.0859, 0.0006, 0.7872], ["O", 0.6613, 0.6075, 0.695], ["B", 0.5817, 0.0638, 0.7955], ["B", 0.3944, 0.1073, 0.2499], ["O", 0.1535, 0.2366, 0.6867], ["B", 0.942, 0.971, 0.7769], ["B", 0.9887, 0.9081, 0.4644], ["O", 0.2948, 0.6729, 0.4473], ["B", 0.3306, 0.5625, 0.6694], ["O", 0.5149, 0.2329, 0.2446], ["O", 0.5034, 0.0798, 0.7593], ["O", 0.1934, 0.4335, 0.4718], ["O", 0.4752, 0.4023, 0.7809], ["B", 0.5309, 0.2087, 0.5585], ["O", 0.3234, 0.5102, 0.4015], ["Al", 0.7014, 0.695, 0.7487], ["O", 0.7954, 0.1584, 0.5578], ["B", 0.5542, 0.7724, 0.6986], ["O", 0.7365, 0.1478, 0.366], ["O", 0.1646, 0.4925, 0.5506], ["B", 0.4757, 0.4105, 0.5822], ["O", 0.5487, 0.1539, 0.4381], ["O", 0.6715, 0.2658, 0.3095], ["O", 0.7492, 0.4195, 0.2463], ["B", 0.6089, 0.4498, 0.7992], ["B", 0.138, 0.9944, 0.2349], ["O", 0.0024, 0.7923, 0.4597], ["O", 0.9033, 0.4861, 0.7081], ["B", 0.2694, 0.5389, 0.4412], ["O", 0.1792, 0.115, 0.5882], ["B", 0.6252, 0.5859, 0.6502], ["Al", 0.4432, 0.577, 0.2617], ["O", 0.9882, 0.8742, 0.5859], ["O", 0.6511, 0.9909, 0.6158], ["B", 0.1092, 0.4148, 0.5097], ["O", 0.5502, 0.936, 0.8092], ["O", 0.4884, 0.2769, 0.5898], ["O", 0.1719, 0.9887, 0.8654], ["B", 0.8352, 0.2439, 0.5187], ["O", 0.3337, 0.3619, 0.5701], ["B", 0.8587, 0.6555, 0.3536], ["O", 0.1124, 0.2912, 0.5977], ["O", 0.3012, 0.8811, 0.422], ["O", 0.7749, 0.6272, 0.9058], ["Al", 0.0131, 0.2146, 0.6536], ["O", 0.0839, 0.1504, 0.8503], ["B", 0.9665, 0.4051, 0.709], ["Al", 0.5315, 0.3081, 0.6507], ["O", 0.9387, 0.1375, 0.3877], ["B", 0.6733, 0.0901, 0.5833], ["H", 0.1296, 0.2602, 0.1804], ["H", 0.9469, 0.9429, 0.2176], ["H", 0.9183, 0.2051, 0.2343], ["H", 0.7204, 0.4425, 0.2172], ["H", 0.1411, 0.2278, 0.8711], ["H", 0.401, 0.4816, 0.8982], ["H", 0.676, 0.5605, 0.9106], ["H", 0.1732, 0.8093, 0.9113]]}, "structure_after_r2scan": {"lattice_angstrom": [[10.97, 0.0, 0.0], [-5.485, 9.5, 0.0], [0.0, 0.0, 28.402]], "sites_fractional": [["W", 0.1308, 0.6144, 0.0485], ["S", 0.7979, 0.2815, 0.9932], ["S", 0.7979, 0.2805, 0.1039], ["W", 0.2981, 0.9478, 0.0479], ["S", 0.9639, 0.6133, 0.9934], ["S", 0.9648, 0.6149, 0.104], ["W", 0.1306, 0.1139, 0.0482], ["S", 0.7974, 0.7809, 0.9934], ["S", 0.7978, 0.7811, 0.1037], ["W", 0.2978, 0.4481, 0.0486], ["S", 0.964, 0.1142, 0.9929], ["S", 0.9635, 0.1135, 0.1033], ["W", 0.4645, 0.7812, 0.0486], ["S", 0.1312, 0.4478, 0.9932], ["S", 0.1309, 0.4479, 0.1038], ["W", 0.4643, 0.2805, 0.0486], ["S", 0.1304, 0.9475, 0.9929], ["S", 0.1323, 0.9476, 0.103], ["W", 0.6308, 0.6143, 0.0486], ["S", 0.2979, 0.2814, 0.9931], ["S", 0.2974, 0.2806, 0.1036], ["W", 0.7973, 0.9475, 0.0483], ["S", 0.4645, 0.6148, 0.9934], ["S", 0.4644, 0.6146, 0.104], ["W", 0.6312, 0.1144, 0.0484], ["S", 0.2979, 0.7804, 0.9931], ["S", 0.2977, 0.7817, 0.1036], ["W", 0.7982, 0.4477, 0.0489], ["S", 0.4651, 0.115, 0.9929], ["S", 0.464, 0.1136, 0.1037], ["W", 0.9644, 0.7806, 0.0484], ["S", 0.6312, 0.4472, 0.9938], ["S", 0.6308, 0.4475, 0.104], ["W", 0.9644, 0.281, 0.0484], ["S", 0.6308, 0.9476, 0.9931], ["S", 0.6312, 0.9478, 0.1038], ["B", 0.6163, 0.8549, 0.3951], ["O", 0.4681, 0.6603, 0.8395], ["B", 0.3896, 0.967, 0.311], ["O", 0.7111, 0.3055, 0.733], ["B", 0.2533, 0.346, 0.7227], ["B", 0.7626, 0.9892, 0.6492], ["Al", 0.4793, 0.7734, 0.7951], ["O", 0.9458, 0.8019, 0.3425], ["O", 0.7033, 0.7522, 0.8687], ["B", 0.0791, 0.8662, 0.8809], ["O", 0.5827, 0.6075, 0.2658], ["B", 0.9581, 0.7503, 0.4302], ["O", 0.9861, 0.3509, 0.5054], ["O", 0.5411, 0.7251, 0.3735], ["B", 0.5718, 0.1972, 0.7306], ["B", 0.5635, 0.6475, 0.8651], ["B", 0.8146, 0.7332, 0.8809], ["O", 0.2747, 0.8468, 0.6998], ["B", 0.367, 0.7356, 0.2962], ["O", 0.8278, 0.6702, 0.4088], ["O", 0.7401, 0.4114, 0.6574], ["O", 0.3122, 0.443, 0.2265], ["B", 0.6018, 0.3005, 0.2541], ["O", 0.3301, 0.2033, 0.8273], ["O", 0.5512, 0.9166, 0.4149], ["O", 0.9037, 0.0568, 0.6467], ["B", 0.9479, 0.8328, 0.2961], ["O", 0.1506, 0.9686, 0.7154], ["O", 0.5835, 0.7511, 0.7495], ["O", 0.357, 0.0015, 0.2701], ["O", 0.0528, 0.706, 0.4263], ["O", 0.9427, 0.0561, 0.4468], ["B", 0.6251, 0.2135, 0.4793], ["O", 0.0998, 0.2435, 0.2006], ["O", 0.7243, 0.699, 0.6211], ["O", 0.2161, 0.8716, 0.7791], ["O", 0.8115, 0.7604, 0.5444], ["B", 0.1968, 0.7736, 0.4317], ["B", 0.362, 0.3032, 0.793], ["O", 0.3299, 0.4887, 0.7128], ["B", 0.7029, 0.6596, 0.2897], ["O", 0.4706, 0.7039, 0.6723], ["B", 0.2409, 0.2669, 0.5901], ["O", 0.7221, 0.5929, 0.7954], ["O", 0.9429, 0.0907, 0.795], ["B", 0.1974, 0.456, 0.599], ["O", 0.0261, 0.3135, 0.8344], ["O", 0.3322, 0.7425, 0.7631], ["Al", 0.4621, 0.0064, 0.411], ["B", 0.6121, 0.1776, 0.3325], ["O", 0.7153, 0.1878, 0.8203], ["O", 0.5851, 0.2738, 0.5151], ["O", 0.7509, 0.2158, 0.4838], ["O", 0.9473, 0.8483, 0.8738], ["O", 0.5936, 0.1377, 0.5804], ["O", 0.1006, 0.762, 0.8972], ["O", 0.0948, 0.3869, 0.2613], ["B", 0.2158, 0.9229, 0.6837], ["O", 0.6956, 0.9026, 0.687], ["O", 0.5263, 0.5226, 0.8889], ["B", 0.1717, 0.3599, 0.2286], ["B", 0.7546, 0.3276, 0.8196], ["O", 0.4723, 0.0688, 0.346], ["B", 0.4019, 0.6346, 0.3685], ["O", 0.6061, 0.5388, 0.5581], ["O", 0.9275, 0.3188, 0.3218], ["O", 0.2659, 0.5382, 0.6357], ["O", 0.4827, 0.1984, 0.6971], ["O", 0.3541, 0.6141, 0.3204], ["B", 0.8668, 0.0441, 0.4077], ["B", 0.9711, 0.2862, 0.2809], ["O", 0.6548, 0.3647, 0.8268], ["B", 0.1598, 0.9456, 0.7615], ["O", 0.8901, 0.1534, 0.2634], ["O", 0.76, 0.9152, 0.393], ["O", 0.2541, 0.3, 0.7682], ["O", 0.7085, 0.6148, 0.3347], ["O", 0.2174, 0.9548, 0.6376], ["O", 0.8274, 0.7651, 0.2694], ["O", 0.4023, 0.7383, 0.2515], ["B", 0.1468, 0.9946, 0.6077], ["O", 0.8806, 0.8652, 0.7617], ["B", 0.987, 0.3811, 0.8011], ["B", 0.2781, 0.819, 0.7475], ["O", 0.9966, 0.9345, 0.1979], ["O", 0.045, 0.3963, 0.7576], ["B", 0.713, 0.6637, 0.5743], ["B", 0.1985, 0.09, 0.8385], ["O", 0.977, 0.9893, 0.5214], ["B", 0.85, 0.221, 0.3548], ["O", 0.2343, 0.0732, 0.219], ["B", 0.0217, 0.1917, 0.8267], ["B", 0.7929, 0.4084, 0.6997], ["B", 0.9368, 0.8816, 0.5531], ["O", 0.9851, 0.3369, 0.6773], ["O", 0.0724, 0.9321, 0.2772], ["O", 0.3553, 0.8332, 0.3228], ["O", 0.8948, 0.424, 0.8136], ["O", 0.5323, 0.4709, 0.6402], ["O", 0.1078, 0.0102, 0.7936], ["O", 0.6872, 0.6213, 0.7], ["B", 0.6031, 0.0733, 0.7996], ["B", 0.3546, 0.1027, 0.2419], ["O", 0.1814, 0.2472, 0.6902], ["B", 0.9653, 0.9828, 0.7829], ["B", 0.964, 0.966, 0.4739], ["O", 0.2467, 0.6939, 0.4529], ["B", 0.3528, 0.5724, 0.6747], ["O", 0.4715, 0.2291, 0.2336], ["O", 0.528, 0.0904, 0.7623], ["O", 0.2165, 0.4761, 0.4779], ["O", 0.495, 0.406, 0.7834], ["B", 0.5709, 0.2371, 0.5603], ["O", 0.3088, 0.5618, 0.4022], ["Al", 0.7245, 0.7081, 0.7537], ["O", 0.8257, 0.1854, 0.5604], ["B", 0.5783, 0.786, 0.702], ["O", 0.7092, 0.1783, 0.3616], ["O", 0.1735, 0.5018, 0.5581], ["B", 0.5051, 0.4316, 0.5865], ["O", 0.5394, 0.1587, 0.4426], ["O", 0.6372, 0.2582, 0.2949], ["O", 0.7044, 0.4199, 0.2342], ["B", 0.6282, 0.4569, 0.8027], ["B", 0.0976, 0.9765, 0.2312], ["O", 0.9883, 0.865, 0.4564], ["O", 0.9303, 0.4958, 0.7128], ["B", 0.2574, 0.5782, 0.4448], ["O", 0.2121, 0.1336, 0.5937], ["B", 0.652, 0.602, 0.6552], ["Al", 0.4211, 0.5878, 0.2586], ["O", 0.0213, 0.8927, 0.59], ["O", 0.68, 0.0106, 0.6175], ["B", 0.1236, 0.4414, 0.5146], ["O", 0.568, 0.9449, 0.8141], ["O", 0.5235, 0.301, 0.5918], ["O", 0.1945, 0.996, 0.8711], ["B", 0.853, 0.2516, 0.5174], ["O", 0.3615, 0.381, 0.5754], ["B", 0.824, 0.6932, 0.3624], ["O", 0.1373, 0.3031, 0.6027], ["O", 0.2824, 0.9059, 0.4174], ["O", 0.8013, 0.6146, 0.9006], ["Al", 0.0375, 0.2219, 0.6586], ["O", 0.1023, 0.1567, 0.8577], ["B", 0.9907, 0.4123, 0.7154], ["Al", 0.5598, 0.3231, 0.6539], ["O", 0.9095, 0.1646, 0.3823], ["B", 0.7025, 0.1108, 0.5853], ["H", 0.1612, 0.2239, 0.1816], ["H", 0.9052, 0.8656, 0.2102], ["H", 0.9301, 0.1415, 0.2344], ["H", 0.6723, 0.445, 0.2062], ["H", 0.1481, 0.2224, 0.8832], ["H", 0.4295, 0.4529, 0.8837], ["H", 0.7035, 0.541, 0.9019], ["H", 0.1994, 0.7919, 0.8967]]}, "definitions": "The barrier for holes is the channel's valence edge less the insulator's, and that for electrons is the insulator's conduction edge less the channel's. By our own rule, the glass's valence edge passes over one filled level for every 20 anions, which in oxides usually puts it 0.2 to 0.7 eV under the highest, and with nitrogen can put it further. Its conduction edge passes over up to as many empty levels that are spread over fewer than ten atoms.", "run_times": ["r²SCAN and HSE06 on the channel in our DFT code, 2 runs (3 to 12 atoms): 22 to 28 s each on 16 vCPUs (AMD EPYC, Intel Xeon).", "melt, quench and vibrations of the glass with PET-MAD, 6 runs (130 atoms): 1,109 to 1,446 s each on 4 vCPUs (Intel Xeon).", "r²SCAN relaxation of the glass in our DFT code, 6 runs (130 atoms): 233 to 2,054 s each on 16 vCPUs (AMD EPYC, Intel Xeon).", "levels of the glass in our DFT code, once with HSE06 and twice with dielectric-dependent PBE0, 6 runs (130 atoms): 219 to 491 s each on 16 vCPUs (AMD EPYC, Intel Xeon).", "melt and quench of the film with PET-MAD, 16 runs (157 atoms): 1,131 to 3,409 s each on 4 vCPUs (AMD EPYC, Intel Xeon).", "relaxation of the sheet on the film with PET-MAD and D3, 16 runs (193 atoms): 766 to 889 s each on 4 vCPUs (AMD EPYC).", "r²SCAN+rVV10 relaxation of the stack in our DFT code, 16 runs (193 atoms): 57 to 166 s each on 16 vCPUs (AMD EPYC, Intel Xeon)."]}